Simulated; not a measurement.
{"formula": "CrB2", "space_group": "P6/mmm", "property": "relaxed structure and ground state", "method": {"name": "r²SCAN+D3", "program": "dft", "in_general": "The crystal is relaxed with density functional theory in a plane-wave PAW code, using r²SCAN+D3, with spin. That is r²SCAN, a meta-GGA functional, with the D3(BJ) correction for dispersion forces. DFT starts from a learned potential's guess (PET-MAD or PET-OMat) where that lies near the starting structure, and from the starting structure too where the guess goes far. A few collinear magnetic orders are tried wherever a moment survives, and the relaxation keeps the starting symmetry unless such an order lowers it. All this is at 0 K, for perfectly ordered crystals, without zero-point energy, spin–orbit coupling or a Hubbard U. D3 adds an attraction between pairs of atoms, whose strength goes by their elements and their numbers of neighbours. It is used with Becke–Johnson damping and without its three-body term. D4 has one, but its pair terms differ too, since they depend on charges and have other fitted numbers. In the binding between layers, chains or molecules, that difference outweighed the triples in about half of 38 crystals that we compared. For some elements the pairs' strength can change abruptly with the number of neighbours, which put steps of up to 75 meV per atom in the energies of their measured crystals as we scaled the cells. Such steps turned up with Cr, Mn, Fe, Co, Ni, Ge, Mo, Tc, Ru, Pd, In, Sn, W, Re, Tl and Pb, though seldom with some of them.", "caveats": ["In our tests, without D3, r²SCAN made most magnetic metals' net moments too large, a few by over half. A weak moment can be several times too large, and even a large one may not be real.", "r²SCAN puts the magnetic metals Cr, Fe and Co too low in energy beside many of their compounds, so one that has been made can seem unstable, most of all where that element is among its competing phases. In our tests, the formation energies of CoSb, Co₂P, Zr₂Co, HfCo₂, FeGe, FeSi and Cr₃Si lay about 0.1 to 0.2 eV per atom above measured ones, but those of Pt's alloys with Cr or Fe (CrPt₃, FePt, FePt₃ and Fe₃Pt) lay about as far below."]}, "notes": ["r²SCAN puts the magnetic metals Cr, Fe and Co too low in energy beside many of their compounds, so one that has been made can seem unstable, most of all where that element is among its competing phases. In our tests, the formation energies of CoSb, Co₂P, Zr₂Co, HfCo₂, FeGe, FeSi and Cr₃Si lay about 0.1 to 0.2 eV per atom above measured ones, but those of Pt's alloys with Cr or Fe (CrPt₃, FePt, FePt₃ and Fe₃Pt) lay about as far below.", "In our tests, without D3, r²SCAN made most magnetic metals' net moments too large, a few by over half. A weak moment can be several times too large, and even a large one may not be real.", "The dispersion term of r²SCAN+D3 can change abruptly with an atom's number of neighbours. As we scaled measured crystals' cells, this put steps of up to 53 meV per atom in the energies of some with Cr. We didn't check this crystal or its elements' references for such a step. One could make its cell and energy wrong."], "caution": "Some of these results are doubtful; see the notes after them.", "structure": {"cell": {"a": 2.953, "c": 3.061}, "sites": [["Cr", "1a", 0, 0, 0], ["B", "2d", "1/3", "2/3", 0.5]], "relaxed_in": "r²SCAN+D3", "starting_structure": "a measured one from the Crystallography Open Database", "before_relaxation": {"space_group": "P6/mmm", "cell": {"a": 2.97, "c": 3.07}, "sites": [["Cr", "1a", 0, 0, 0], ["B", "2d", "1/3", "2/3", 0.5]]}}, "values": {"volume_Å3_per_atom": 7.71, "density_g_per_cm3": 5.29, "formation_energy_eV_per_atom": -0.374, "band_gap_eV": 0.0, "magnetic_order": "antiferromagnetic", "net_spin_moment_μB_per_formula_unit": 0.0, "largest_atomic_spin_moment_μB": 1.85}, "measured": ["Measured at an unlisted temperature: a = 2.970 Å and c = 3.070 Å (Post et al., Acta Metallurgica, 1954; COD 1510641). The relaxed volume is 1.4% smaller."], "notes_on_the_results": {"notes": ["Relaxed CrB₂: space group P6/mmm, 3 atoms in the primitive cell, 7.71 Å³ per atom, 5.29 g/cm³", "Neighbours: Cr has 12 B at 2.29 Å and 8 Cr (6 at 2.95 and 2 at 3.06 Å). B has 3 B at 1.70 Å and 6 Cr at 2.29 Å.", "Formation energy: −0.374 eV per atom, from antiferromagnetic bcc Cr (space group Im-3m) and α-rhombohedral B (space group R-3m).", "Magnetism: antiferromagnetic, with no net moment. Spins are opposed in 2/3 of the Cr–Cr pairs at 2.95 Å and in none at 3.06 Å. The spins form alternating (100) layers, 2.6 Å apart. The moments within atomic spheres, whose radii are about 0.4 of each atom's shortest bond and so grow with it, are Cr ±1.85 μB.", "This is the lowest state found from 13 collinear starts. On the structure relaxed from parallel spins, rougher runs with fewer k-points give the states these energies in meV per Cr, by the share of Cr–Cr pairs that are opposed: this order (2/3 at 2.97 Å, none at 3.04 Å and 2/3 at 5.14 Å), −19.1; 2/3 at 2.97 Å, none at 3.04 Å and 1/3 at 5.14 Å, −12.6; parallel, 0; none at 2.97 Å, all at 3.04 Å and none at 5.14 Å, +8.6. With each relaxed and with the full k-points, this state lies 29 meV per Cr below parallel spins. The list leaves out further states, from +20 up.", "By our own fit to the orders' energies, the couplings compete. So a non-collinear order, which this search leaves out, may be lower.", "This order strains the crystal by up to 0.6%, which is averaged out in the structure above.", "Band gap (r²SCAN+D3): none, so it is a metal. The density of states at the Fermi level, averaged over about 0.1 eV, is 0.37 per eV per atom."], "on_the_method": {"caveats": ["By our own fit to the orders' energies, the couplings compete. So a non-collinear order, which this search leaves out, may be lower."]}}, "run_times": {"this_calculation": ["r²SCAN+D3 single point, 19 runs: from 2 s (3 atoms, 12×12×12 k-mesh, light settings) to 45 s (6 atoms, 1,848 k-points, spin-polarised) on 4 vCPUs (Intel Xeon), summing to 3.4 min.", "r²SCAN+D3 relaxation, 2 runs (spin-polarised): 29 s (3 atoms, 1,911 k-points, 8 steps) and 43 s (6 atoms, 882 k-points, 6 steps) on 4 vCPUs (Intel Xeon).", "r²SCAN+D3 relaxation, 3 runs (spin-polarised): from 23 s (6 atoms, 800 k-points, 5 steps) to 32 s (3 atoms, 22×22×22 k-mesh, 5 steps) on 16 vCPUs (AMD EPYC), summing to 85 s.", "r²SCAN+D3 single point with band energies (6 atoms, 1,848 k-points, bands at 710 k-points, spin-polarised): 18 s on 16 vCPUs (AMD EPYC).", "s-dftd3, D3 dispersion energies at several volumes (3 atoms): 2 s on 4 vCPUs (Intel Xeon).", "Together these used 46 vCPU-minutes."]}}